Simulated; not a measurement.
{"formula": "Na6PdCl8", "space_group": "Fm-3m", "property": "refractive index and optical absorption", "method": {"name": "r²SCAN by independent particles, moved to HSE06's gap, without excitons, local fields, phonons or spin–orbit coupling", "program": "dft", "known_error": "We have no test on magnets, and in our tests on 54 other crystals with direct gaps over 1.2 eV, it missed the refractive index measured below the gap by 3% on average."}, "notes": ["In a magnet one shift for all transitions is crude, and those within an ion's own shell, which colour many such crystals, are missing. Its magnetic order, with its orbitals, has less symmetry than the given structure, and so adds to any difference between polarisations. Domains, or warmth, would average that part out.", "The onsets share the error of HSE06's gap. In our one test on a magnet of a 4d or 5d metal HSE06's gap was about 2 eV wider than the measured one, and in 44 magnetic insulators of 3d metals it missed by 0.7 eV on average.", "The remaining notes are on the crystal's structure and ground state.", "r²SCAN can choose the wrong magnetic order, or give one to a crystal that really has none."], "caution": "Some of these results are doubtful; see the notes after them.", "values": {"refractive_index_at_long_wavelengths": 1.67, "electronic_permittivity": 2.79, "refractive_index_at_589_nm": 1.71, "abbe_number": null, "onset_of_direct_absorption_at_1_per_μm_eV": 2.71, "onset_above_band_gap_eV": 0.12, "onset_of_direct_absorption_at_10_per_μm_eV": 2.87, "direct_absorption_at_589_nm_per_μm": 0, "efficiency_of_an_ideal_solar_cell_0.5_μm_thick_by_direct_absorption_percent": 4.7}, "structure": {"cell": {"a": 11.149}, "sites": [["Na", "24d", 0, 0.25, 0.25], ["Pd", "4a", 0, 0, 0], ["Cl", "8c", 0.25, 0.25, 0.25], ["Cl", "24e", 0.2296, 0, 0]], "relaxed_in": "r²SCAN", "starting_structure": "a calculated one from the Alexandria database"}, "ground_state": {"method": "r²SCAN", "program": "dft", "energy_above_hull_meV_per_atom": 15, "magnetic_order": "antiferromagnetic"}, "notes_on_the_results": {"notes": ["Every transition is moved up by 1.19 eV, which makes the least direct gap 2.68 eV, as in HSE06. The band gap in HSE06 is 2.59 eV, and without phonons nothing is absorbed between the two.", "The transition across r²SCAN's least direct gap is forbidden or nearly so: its Kane energy 2|p|²/m is under 0.01 eV. The first transition at that point whose mean Kane energy is 1 eV or more lies 2.30 eV higher.", "Some polarisation reaches 1 per μm at 2.68 eV, and at 2.76 eV all of them do, a spread of 0.08 eV.", "Up to 10 eV, the mean ε₂, smoothed by 0.1 eV, has peaks of 0.46 at 2.9 eV, 1.7 at 4.4 eV, 1.6 at 4.8 eV and 1.3 at 5.9 eV.", "The mean index rises by 0.0561 from 656 to 486 nm, for an Abbe number of 12.7, which doesn't count, since the crystal absorbs at or near those wavelengths.", "Sunlight (AM1.5G) offers 5.2 mA/cm² above the band gap of 2.59 eV, of which a film 500 nm thick on a mirror, with no reflection at its front, absorbs 2.2 by direct transitions. With only the radiative loss of a perfect absorber with that gap, a film's efficiency would be 4.7%.", "The order of its spins splits polarisations that the given structure makes alike, so the spread of the onsets is unsure, and the birefringence may owe something to that order.", "The remaining notes are on the crystal's structure and ground state.", "Without a U, the gap in r²SCAN of a compound with moments on an open d shell can be several times too narrow."]}, "run_times": {"this_property": ["HSE06 single point with band energies (30 atoms, 18 k-points, bands at 4 k-points, spin-polarised): 52 s on 32 vCPUs (Intel Xeon).", "r²SCAN single point with independent-particle optics (30 atoms, 64 k-points, 266 bands, k·p interpolation between the k-points, spin-polarised): 2.0 min on 16 vCPUs (Intel Xeon).", "r²SCAN single point with independent-particle optics (30 atoms, 64 k-points, 1 k-point for the optics, 54 empty bands, spin-polarised): 40 s on 16 vCPUs (Intel Xeon).", "Together these used 70 vCPU-minutes."]}}